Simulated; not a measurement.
{"formula": "CsMg2Zn2P3", "space_group": "Pmmm", "property": "spin–orbit splittings at the band edges", "method": {"name": "r²SCAN with spin–orbit coupling", "program": "dft", "known_error": "In our tests on 11 semiconductors with no atom heavier than tellurium, r²SCAN's split-off energies were typically 5% under the measured ones (in Carrier and Wei, arXiv:cond-mat/0403409), while its gaps are usually too narrow, and its spin splittings have had only one test against measurement (Sakano et al., arXiv:1205.3005)."}, "notes": ["The bands, and so the gap, were made self-consistent with spin–orbit coupling, with no atom moved.", "The crystal has an inversion, which with time reversal keeps every level twofold, so no band's spins are split.", "The remaining notes are on the crystal's structure and ground state.", "The gap in r²SCAN is typically 20 to 30% too narrow, by our tests."], "structure": {"cell": {"a": 4.092, "b": 4.32, "c": 10.518}, "sites": [["Cs", "1a", 0, 0, 0], ["Mg", "2s", 0.5, 0, 0.3483], ["Zn", "2r", 0, 0.5, 0.345], ["P", "1c", 0, 0, 0.5], ["P", "2t", 0.5, 0.5, 0.2266]], "relaxed_in": "r²SCAN", "starting_structure": "a calculated one from the Open Quantum Materials Database"}, "values": {"r²SCAN_gap_without_the_coupling_eV": 1.44, "r²SCAN_gap_with_the_coupling_eV": 1.44, "valence_top_at": "Γ", "conduction_bottom_at": "Γ", "valence_split_off_energy_eV": 0.06, "valence_spin_splitting_meV": 0, "valence_spin_splitting_coefficient_α_eV_Å": 0, "conduction_spin_splitting_meV": 0, "conduction_spin_splitting_coefficient_α_eV_Å": 0}, "ground_state": {"method": "r²SCAN", "program": "dft", "energy_above_hull_meV_per_atom": 0, "magnetic_order": "none"}, "notes_on_the_results": {"notes": ["Without the coupling, the valence edge at Γ has three levels within 112 meV. With it, the second pair of levels there lies 42 meV lower than the first, and the third 131 meV lower. That fits one threefold level which the crystal field has split, with a split-off energy of 60 meV, though the levels' orbitals weren't examined.", "Without the coupling, the conduction edge isn't a threefold level that lies clear of the other bands, so it gets no split-off energy."]}, "run_times": {"this_property": ["r²SCAN+SOC single point with band energies (8 atoms, 60 k-points, with a search for the band edges over many further k-points): 5 s on 16 vCPUs (Intel Xeon)."]}}